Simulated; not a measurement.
{"formula": "Ba2Mn2Bi2O", "space_group": "P6_3/mmc", "property": "dielectric response", "method": {"name": "r²SCAN+rVV10 finite displacements for the vibrations and the Born charges, by forces and Berry phases, and PBEsol+U (U = 3.9 eV on Mn) perturbation theory for the electronic permittivity, at 0 K, in its magnetic order and averaged over that order's domains", "program": "dft", "known_error": "In our tests on magnetic insulators, nearly all with a U, PBEsol's electronic permittivity on its own structures was typically 17% above the measured one (17 crystals, whose mean errors ran from 5 to 40%), and in CrN, where it stood in as it does here, both permittivities were about 35% above those of one measured film."}, "notes": ["The values leave out spin–orbit coupling.", "The remaining notes are on the crystal's structure and ground state.", "Without spin–orbit coupling, the gap in r²SCAN+rVV10 of a compound of Pb, Bi or Po can be far wider than the real one, as it is in PbTe and Bi₂Te₃.", "With spin–orbit coupling a gap in r²SCAN+rVV10 is usually too narrow, so it needn't be nearer the real one than the gap without.", "r²SCAN+rVV10 can choose the wrong magnetic order, or give one to a crystal that really has none."], "caution": "Some of these results are doubtful; see the notes after them.", "structure": {"cell": {"a": 4.787, "c": 19.991}, "sites": [["Ba", "2a", 0, 0, 0], ["Ba", "2b", 0, 0, 0.25], ["Mn", "4f", "1/3", "2/3", 0.1522], ["Bi", "4f", "1/3", "2/3", 0.6137], ["O", "2c", "1/3", "2/3", 0.25]], "relaxed_in": "r²SCAN+rVV10", "starting_structure": "a measured one from the Crystallography Open Database"}, "values": {"static_permittivity": null, "electronic_permittivity": null, "ionic_permittivity": null, "refractive_index": null, "principal_refractive_indices": null, "birefringence": null, "reflectance_below_the_gap": null, "electronic_polarisability_Å3_per_formula_unit": null, "static_permittivity_tensor": null, "electronic_permittivity_tensor": null, "born_charges_e": null, "infrared_active_frequencies_cm-1": null, "permittivity_that_each_adds": null, "other_optical_frequencies_cm-1": null, "highest_polar_longitudinal_frequency_cm-1": null}, "ground_state": {"method": "r²SCAN+rVV10", "program": "dft", "energy_above_hull_meV_per_atom": 0, "magnetic_order": "antiferromagnetic"}, "notes_on_the_results": {"notes": ["Perturbation theory here doesn't take r²SCAN with spin, so the electronic permittivity is PBEsol+U's, on the same structure. HSE06 gave no electronic permittivity. The response to a field didn't converge with the k-points of our usual mesh, and no finer one was run. So PBEsol stood in for HSE06, with a U of 3.9 eV on Mn. In our tests PBEsol+U's value was 8 to 34% above HSE06's in seven magnets, and 81% in one with a narrow gap, so it doesn't compare well with another crystal's in HSE06.", "The numbers that follow are only as calculated, and are too unsure to count as results. The response to a field didn't converge with the k-points of our usual mesh, and a run on a finer one gave no result. The DFT code puts the error of ε∞ at 6.1.", "Electronic permittivity ε∞, with the ions held: 13.97 in the plane of a and b and 9.15 along c, with a mean of 12.37. Well below the gap and above the vibrations, the mean gives a refractive index of 3.517, and the birefringence is 0.713, with the lower index for a field along c.", "Born charges in e, as means over directions: Ba1 +2.49 (principal values +2.29, +2.29 and +2.88), Ba2 +2.74, Mn +1.80 (principal values +1.59, +1.90 and +1.90), Bi −2.79 (principal values −3.26, −3.26 and −1.85), O −3.25 (principal values −4.88, −2.43 and −2.43).", "Static permittivity, with the ions free and the cell held: 20.8 in the plane of a and b and 14.4 along c, with a mean of 18.7. Of the 6.32 that the ions add to the mean permittivity, 2.59 comes from the vibration at 91 cm⁻¹ (kinetic energy 63% Ba and 36% Bi), 1.28 from that at 242 cm⁻¹ (96% O) and 0.83 from that at 91 cm⁻¹ (49% Ba and 44% Bi). The polar vibrations' mean frequency, weighted by what each adds and taken over inverse squares, is 111 cm⁻¹.", "Optical vibrations at Γ, without the longitudinal shift, run from 33 to 619 cm⁻¹, and number 39. The lowest optical vibration's kinetic energy is 52% Bi, 28% Ba and 17% Mn, and the highest one's 90% O. With the field that a long polar wave brings, the polar vibrations reach 617 cm⁻¹ at most, so the highest frequency is still the 619 of one that isn't polar.", "A comparison in PBEsol, with a U of 3.9 eV on Mn, without dispersion forces, on the crystal relaxed again, gave no result. The response to a field would need more k-points than we allow for this cell. That relaxation, and any run in PBEsol with phonons or Berry phases, count in this record's times, but not in its values.", "The remaining notes are on the crystal's structure and ground state.", "In its magnetic order, a distortion strains the crystal by up to 0.4% and shifts atoms by up to 0.02 Å, which is averaged out in the structure that is given.", "The ground state's band edges weren't searched for again with spin–orbit coupling, so its gap with that may be too wide."]}, "run_times": {"this_property": ["r²SCAN+rVV10 finite-difference Γ-point phonons with their ground state (28 atoms, 30 k-points, spin-polarised): 73 min on 16 vCPUs (AMD EPYC).", "r²SCAN+rVV10 single point with Berry-phase polarisation, 17 runs (28 atoms, 80 k-points, spin-polarised): 6.8 to 19 min each on 16 vCPUs (AMD EPYC), summing to 3.9 h.", "HSE06 single point (28 atoms, 12 k-points, spin-polarised): 72 s on 16 vCPUs (AMD EPYC).", "HSE06 DFPT permittivity and Born charges with their ground state (28 atoms, 12 k-points, spin-polarised): 2.2 h on 32 vCPUs (AMD EPYC).", "PBEsol+U single point (28 atoms, 18 k-points, spin-polarised): 37 s on 4 vCPUs (AMD EPYC).", "PBEsol+U single point, 3 runs (28 atoms, spin-polarised): from 20 s (48 k-points) to 28 s (64 k-points) on 16 vCPUs (AMD EPYC), summing to 74 s.", "PBEsol+U single point with band energies, 4 runs (28 atoms, 48 k-points, spin-polarised): from 36 s (bands at 15 k-points) to 87 s (bands at 57 k-points) on 16 vCPUs (AMD EPYC), summing to 3.9 min.", "PBEsol+U DFPT permittivity and Born charges with their ground state, 3 runs (28 atoms, spin-polarised): from 23 min (30 k-points, 144-point k-mesh for the field's response in a reduced basis) to 2.3 h (120 k-points) on 32 vCPUs, summing to 3.6 h.", "PBEsol+U relaxation (28 atoms, 24 k-points, spin-polarised, 5 steps): 29 s on 16 vCPUs (AMD EPYC).", "PBEsol+U DFPT Γ-point phonons, permittivity and Born charges with their ground state (28 atoms, 30 k-points, spin-polarised): 95 min on 32 vCPUs (AMD EPYC).", "Together these used 319 vCPU-hours."]}}